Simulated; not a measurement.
{"formula": "Ca12Zn6Ga", "space_group": "Im-3", "property": "relaxed structure and formation energy", "method": {"name": "r²SCAN", "program": "dft", "known_error": "On alloys and other crystals with few anions or none in our tests, it missed measured formation enthalpies by 0.05 eV per atom and volumes by 1.5% on average. Its competing phases and elements may have used any of our builds. Put on one zero, their energies agreed within 0.13 meV per atom in nine of ten, but about one magnetic run in fifty ended in another state."}, "notes": ["A learned potential took the relaxation's first steps, and DFT finished it. No distortion of lower symmetry was looked for, except any that an order of spins or orbitals brings, so the crystal may be unstable against one.", "The hull is built from a list of measured and predicted phases of these elements, in the same method. Most of those were relaxed by a learned potential and then loosely by DFT, which in a few left the potential's cell as it was.", "The states at the Fermi level are averaged over about 0.1 eV.", "The formation energy is relative to fcc Ca, hcp Zn and α-Ga.", "Our list of phases has no other structure of this formula, so none was compared."], "values": {"formation_energy_eV_per_atom": -0.19, "energy_above_hull_meV_per_atom": 39, "cohesive_energy_eV_per_atom": 2.12, "band_gap_eV": 0.0, "states_at_fermi_level_per_eV_per_atom": 0.47, "unenhanced_sommerfeld_coefficient_mJ_per_K2_per_mol_of_atoms": 1.11, "density_g_per_cm3": 2.78, "volume_Å3_per_atom": 29.65, "magnetic_order": "none", "dimensions_of_bonding": 3, "is_polar": false, "nearest_neighbours_Å": {"Zn–Zn": 2.53, "Ca–Zn": 2.99, "Ca–Ga": 3.56}, "neighbours": {"Ca": "4 Zn (1 at 2.99, 2 at 3.17 and 1 at 3.73 Å), 1 Ga at 3.56 Å and 5 Ca (4 at 3.73 and 1 at 3.81 Å)", "Zn": "1 Zn at 2.53 Å and 8 Ca (2 at 2.99, 4 at 3.17 and 2 at 3.73 Å)", "Ga": "12 Ca at 3.56 Å [icosahedron]"}, "lowest_mixture_of_other_formulas": [{"formula": "Ca5Zn3", "space_group": "I4/mcm", "share_of_atoms": 0.727, "formation_energy_eV_per_atom": -0.191, "structure_is_from": "the Materials Project"}, {"formula": "Ca28Ga11", "space_group": "Imm2", "share_of_atoms": 0.187, "formation_energy_eV_per_atom": -0.362, "structure_is_from": "the Materials Project"}, {"formula": "CaZn", "space_group": "Pnma", "share_of_atoms": 0.086, "formation_energy_eV_per_atom": -0.252, "structure_is_by_analogy": true}], "energy_above_that_mixture_meV_per_atom": 39}, "structure": {"cell": {"a": 10.405}, "sites": [["Ca", "24g", 0, 0.1831, 0.2889], ["Zn", "12e", 0.1215, 0, 0.5], ["Ga", "2a", 0, 0, 0]], "relaxed_in": "r²SCAN", "before_relaxation": {"source": "a calculated one from the Alexandria database", "space_group": "Im-3", "cell": {"a": 10.431}, "sites": [["Ca", "24g", 0, 0.1834, 0.287], ["Zn", "12e", 0.1239, 0, 0.5], ["Ga", "2a", 0, 0, 0]]}}, "notes_on_the_results": {"notes": ["No lower state came from starting with parallel spins."]}, "run_times": {"relaxation_and_ground_state": ["The learned potential PET-MAD, first guess at the structure, which DFT may not use (19 atoms): 20 s on 4 vCPUs (Intel Xeon).", "r²SCAN single point, 4 runs (19 atoms): from 13 s (4×4×4 k-mesh, light settings) to 93 s (4×4×4 k-mesh, spin-polarised, light settings) on 4 vCPUs (Intel Xeon), summing to 4.2 min.", "r²SCAN relaxation, 2 runs (19 atoms): 16 s (5×5×5 k-mesh, 4 steps) and 21 s (6×6×6 k-mesh, 2 steps) on 16 vCPUs (Intel Xeon).", "r²SCAN single point with band energies (19 atoms, 5×5×5 k-mesh, bands at 35 k-points): 18 s on 16 vCPUs (Intel Xeon).", "Together these used 33 vCPU-minutes."]}}